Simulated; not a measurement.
{"formula": "AlGeP", "space_group": "P3m1", "property": "band gap under pressure", "method": {"name": "r²SCAN, from cells of slightly less and more volume with the shape and atoms relaxed, at 0 K", "program": "dft", "known_error": "In our tests of r²SCAN on nine mostly stiff crystals without moments, the gap's dE/d ln V was on average 1.0 eV from the measured one and its dE/dP 7 meV per GPa, though a soft crystal's error per GPa can be many times that."}, "values": {"gap_slope_with_pressure_meV_per_GPa": -25.2, "gap_slope_with_log_volume_eV": 2.09, "least_direct_gap_slope_with_log_volume_eV": -4.45, "hydrostatic_bulk_modulus_GPa": 83.0}, "structure": {"cell": {"a": 3.92, "c": 9.641}, "sites": [["Al", "1a", 0, 0, 0], ["Al", "1b", "1/3", "2/3", 0.3268], ["Ge", "1a", 0, 0, 0.7411], ["Ge", "1c", "2/3", "1/3", 0.6521], ["P", "1b", "1/3", "2/3", 0.0816], ["P", "1c", "2/3", "1/3", 0.4067]], "relaxed_in": "r²SCAN", "starting_structure": "a calculated one from the Alexandria database"}, "ground_state": {"method": "r²SCAN", "program": "dft", "energy_above_hull_meV_per_atom": 63, "band_gap_eV": 1.0, "magnetic_order": "none"}, "notes_on_the_results": {"notes": ["With 2% less and more volume (steps of 0.02 in ln V), and the shape and atoms relaxed, the pressure changes by +1.73 and −1.59 GPa, which is a bulk modulus of 83.0 GPa. Each 1% of volume changes a by 0.33% and c by 0.33%.", "The r²SCAN gap changes by −42 meV when squeezed and by +42 meV when stretched, so dE/d ln V is 2.09 eV and dE/dP is −25.2 meV per GPa.", "The least direct gap changes by +87 meV when squeezed and by −91 meV when stretched, so its dE/d ln V is −4.45 eV and its dE/dP is 53.6 meV per GPa.", "The remaining notes are on the crystal's structure and ground state.", "At its size, the gap in r²SCAN is typically 20 to 40% too narrow, by our tests, and can be under half the real one."]}, "run_times": {"this_property": ["r²SCAN relaxation in a fixed cell, 5 runs (6 atoms, 400 k-points): from 13 s (1 step) to 38 s (4 steps) on 4 vCPUs, summing to 1.9 min.", "r²SCAN single point with band energies, 3 runs (6 atoms, bands at 33 k-points): from 11 s (72 k-points) to 13 s (243 k-points) on 4 vCPUs (Intel Xeon), summing to 36 s.", "Together these used 9.9 vCPU-minutes."]}}